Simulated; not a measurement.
{"formula": "AuZn8Ga2", "space_group": "C2/m", "property": "orbital make-up of the electronic states", "method": {"name": "r²SCAN, with Löwdin's projections of the states", "program": "our DFT code", "known_error": "In our tests on 61 crystals, our DFT code and VASP agreed within 0.05 eV on a centre and 1 point on a share nine times in ten, but another choice of orbitals often changes a share by 10 to 60% of itself, and typically moves a centre by 0.1 eV, or by 0.3 for an early metal's d and 0.7 for a metal's p."}, "notes": ["Our DFT code projects the states on free atoms' orbitals, made orthogonal by Löwdin's method, and our own script averages over energy, so counts and shares are approximate.", "A shell's centre is the mean energy of the middle 80% of its filled states, over all its element's atoms, and its marks are the means around their 10% and 90% points. Its count includes its share of the bonds, so a formally empty shell has one too.", "In our tests against measurement (in arXiv:1505.05245 and arXiv:2007.11150), r²SCAN put the d states of Zn and Cd 1.6 to 3.2 eV too high.", "Energies are from the Fermi level, and states are counted down to −12 eV, or −17 for Zn 3d, Ga 4s and Ga 4p. A shell may have gaps between its marks, so its centre is a mean and needn't be a level. Weight in a distant band can pull a mark far out, and the centre too.", "Densities of states are of both spins, and are converged to about 5%, except beside narrow peaks and in dips. Those at the Fermi level are averaged over about 0.1 eV, so beside a steep edge they take in its tail.", "These states are calculated without spin–orbit coupling, which would split Au 5d."], "caution": "Some of these results are doubtful; see the notes after them.", "values": {"filled_shells": {"Au 5d": {"electrons_per_atom": 9.7, "centre_eV": -5.6, "lower_mark_eV": -7.8, "upper_mark_eV": -4.3}, "Zn 3d": {"electrons_per_atom": 10.0, "centre_eV": -7.87, "lower_mark_eV": -8.4, "upper_mark_eV": -7.3}, "Ga 4s": {"electrons_per_atom": 1.7, "centre_eV": -6.47, "lower_mark_eV": -10.0, "upper_mark_eV": -1.9}, "Ga 4p": {"electrons_per_atom": 3.2, "centre_eV": -3.76, "lower_mark_eV": -8.3, "upper_mark_eV": -0.8}}, "states_at_the_fermi_level_per_eV_per_atom": 0.25, "mean_states_per_eV_per_atom_in_ranges_from_the_fermi_level": {"−1.5 to 0 eV": 0.27, "−0.3 to 0 eV": 0.25, "0 to 0.3 eV": 0.24, "0 to 1.5 eV": 0.27}, "shares_at_the_fermi_level_percent": {"Ga 4p": 25, "Ga 4s": 7, "Zn 3d": 2, "Au 5d": 2, "the rest": 64}, "states_at_the_fermi_level_per_eV_per_atom_of_its_element": {"Au 5d": 0.052, "Zn 3d": 0.008, "Ga 4s": 0.098, "Ga 4p": 0.35}}, "structure": {"cell": {"a": 17.158, "b": 4.489, "c": 4.787, "beta": 106.08}, "sites": [["Au", "2a", 0, 0, 0], ["Zn", "4i", 0.0837, 0, 0.6117], ["Zn", "4i", 0.1575, 0, 0.1894], ["Zn", "4i", 0.2495, 0, 0.8438], ["Zn", "4i", 0.4766, 0, 0.7224], ["Ga", "4i", 0.3239, 0, 0.4362]], "relaxed_in": "r²SCAN", "starting_structure": "a calculated one from the Alexandria database"}, "ground_state": {"method": "r²SCAN", "program": "our DFT code", "energy_above_hull_meV_per_atom": 58, "magnetic_order": "none"}, "notes_on_the_results": {"notes": ["Within 1.5 eV of the Fermi level the density of states, per eV and atom and averaged over about 0.1 eV, is highest (0.33) at +1.15 eV. Within 1.5 eV of the Fermi level it is lowest (0.24) at −0.30 eV.", "The rest of the states lies in shells that aren't named, such as most elements' outer s, or in no orbital, as between the atoms. At the Fermi level it is so large that the named shells are a poor description. Most metals' empty p shells aren't projected on, so their neighbours' counts and shares take in part of that weight.", "The remaining notes are on the crystal's structure and ground state.", "The crystal's relaxation moved far from the starting structure.", "Started from a learned potential's guess instead, DFT relaxes the crystal into another form, with space group C2/m and 15.68 Å³ per atom, which is 25 meV per atom lower, and which the energy above the hull doesn't count."]}, "run_times": {"this_property": ["Our DFT code, r²SCAN single point with density of states (11 atoms, 8×8×8 k-mesh, 3,150-point k-mesh for the density of states): 62 s on 16 vCPUs (Intel Xeon)."]}}